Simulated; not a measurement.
{"formula": "NbVNi2", "space_group": "P4/mmm", "property": "orbital make-up of the electronic states", "method": {"name": "r²SCAN, with Löwdin's projections of the states", "program": "our DFT code", "known_error": "In our tests on 61 crystals, our DFT code and VASP agreed within 0.05 eV on a centre and 1 point on a share nine times in ten, but another choice of orbitals often changes a share by 10 to 60% of itself, and typically moves a centre by 0.1 eV, or by 0.3 for an early metal's d and 0.7 for a metal's p."}, "notes": ["Our DFT code projects the states on free atoms' orbitals, made orthogonal by Löwdin's method, and our own script averages over energy, so counts and shares are approximate.", "A shell's centre is the mean energy of the middle 80% of its filled states, over all its element's atoms, and its marks are the means around their 10% and 90% points. Its count includes its share of the bonds, so a formally empty shell has one too.", "Energies are from the Fermi level, and states are counted down to −12 eV, or −17 for Nb 4d and V 3d. A shell may have gaps between its marks, so its centre is a mean and needn't be a level. Weight in a distant band can pull a mark far out, and the centre too.", "Densities of states are of both spins, and are converged to about 5%, except beside narrow peaks and in dips. Those at the Fermi level are averaged over about 0.1 eV, so beside a steep edge they take in its tail.", "The rest of the states lies in shells that aren't named, such as most elements' outer s, or in no orbital, as between the atoms. Most metals' empty p shells aren't projected on, so their neighbours' counts and shares take in part of that weight."], "values": {"filled_shells": {"Nb 4d": {"electrons_per_atom": 4.5, "centre_eV": -2.62, "lower_mark_eV": -4.7, "upper_mark_eV": -0.5}, "V 3d": {"electrons_per_atom": 3.9, "centre_eV": -1.75, "lower_mark_eV": -4.1, "upper_mark_eV": -0.3}, "Ni 3d": {"electrons_per_atom": 8.8, "centre_eV": -2.32, "lower_mark_eV": -3.7, "upper_mark_eV": -1.0}}, "states_at_the_fermi_level_per_eV_per_atom": 0.93, "mean_states_per_eV_per_atom_in_ranges_from_the_fermi_level": {"−1.5 to 0 eV": 1.28, "−0.3 to 0 eV": 1.0, "0 to 0.3 eV": 0.78, "0 to 1.5 eV": 0.86}, "shares_at_the_fermi_level_percent": {"Ni 3d": 37, "V 3d": 35, "Nb 4d": 21, "the rest": 7}, "states_at_the_fermi_level_per_eV_per_atom_of_its_element": {"Nb 4d": 0.79, "V 3d": 1.3, "Ni 3d": 0.68}}, "structure": {"cell": {"a": 3.68, "c": 3.788}, "sites": [["Nb", "1a", 0, 0, 0], ["V", "1c", 0.5, 0.5, 0], ["Ni", "2e", 0, 0.5, 0.5]], "relaxed_in": "r²SCAN", "starting_structure": "a calculated one from the Alexandria database"}, "ground_state": {"method": "r²SCAN", "program": "our DFT code", "energy_above_hull_meV_per_atom": 89, "magnetic_order": "none"}, "notes_on_the_results": {"notes": ["Within 1.5 eV of the Fermi level the density of states, per eV and atom and averaged over about 0.1 eV, is highest (1.82) at the lower end of that range. Within 1.5 eV of the Fermi level it is lowest (0.36) at the upper end of that range."]}, "run_times": {"this_property": ["Our DFT code, r²SCAN single point with density of states (4 atoms, 900 k-points, 5,508-point k-mesh for the density of states): 40 s on 4 vCPUs (Intel Xeon)."]}}